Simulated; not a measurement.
{"formula": "Na2LiGdI6", "space_group": "C2", "property": "Bader charges", "method": {"name": "r²SCAN+rVV10, with Bader's analysis of the density", "program": "our DFT code", "known_error": "In our tests on over 100 crystals, our DFT code's and VASP's mean charges of an element differed by 0.01 e in the median, and by about 0.3 e at most, in perchlorates, where our DFT code's match a calculation with all the electrons."}, "notes": ["A Bader charge is not an oxidation state: in a salt it's usually smaller, and in an alloy it also counts how the atoms share the space.", "Our own script averages the atoms' charges, and gives any maximum of the density on a bond between two like atoms of a non-metal or metalloid to those atoms.", "The values leave out spin–orbit coupling.", "The remaining notes are on the crystal's structure and ground state.", "The gap of a halide in r²SCAN+rVV10 is typically 25 to 35% too narrow, by our tests.", "With spin–orbit coupling a gap in r²SCAN+rVV10 is usually too narrow, so it needn't be nearer the real one than the gap without.", "r²SCAN+rVV10 can choose the wrong magnetic order, or give one to a crystal that really has none."], "caution": "The crystal's structure or ground state is in some doubt; see the notes after the results.", "structure": {"cell": {"a": 7.632, "b": 13.127, "c": 7.721, "beta": 110.02}, "sites": [["Na", "2a", 0, 0, 0], ["Na", "2b", 0, 0.4977, 0.5], ["Li", "2a", 0, 0.6625, 0], ["Gd", "2a", 0, 0.333, 0], ["I", "4c", 0.2405, 0.5011, 0.2433], ["I", "4c", 0.2399, 0.6727, 0.7593], ["I", "4c", 0.2447, 0.3266, 0.7584]], "relaxed_in": "r²SCAN+rVV10", "starting_structure": "a calculated one, made by putting other elements into a structure from the Materials Project or the Crystallography Open Database and relaxing it with the learned potential PET-OMat"}, "values": {"mean_charges_e": {"Na": 0.86, "Li": 0.91, "Gd": 1.89, "I": -0.76}, "mean_basin_volumes_Å3": {"Na": 9.9, "Li": 4.3, "Gd": 18.2, "I": 52.8}}, "ground_state": {"method": "r²SCAN+rVV10", "program": "our DFT code", "energy_above_hull_meV_per_atom": 8, "magnetic_order": "ferromagnetic", "kind_of_order_is_decided_in_this_method": false}, "notes_on_the_results": {"notes": ["The remaining notes are on the crystal's structure and ground state.", "The magnetic order is undecided, since the lowest states are too close to rank with confidence. The spins lie 7.6 Å or more apart and hardly couple, so they would be paramagnetic at all but the lowest temperatures."]}, "run_times": {"this_property": ["Our DFT code, r²SCAN+rVV10 single point with Bader charges (10 atoms, 180 k-points, spin-polarised): 2.5 min on 16 vCPUs (Intel Xeon)."]}}